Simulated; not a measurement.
{"formula": "RbLiHfF6", "space_group": "P-31c", "property": "effective masses", "method": {"name": "r²SCAN without spin–orbit coupling or phonons, as the bare bands' conductivity masses, averaged over each edge's carriers at 300 K", "program": "The DFT code and BoltzTraP2 26.3.1", "known_error": "We have no test on bands as narrow as its holes', whose masses depend strongly on the functional, and whose real carriers often hop as small polarons, while in our tests the electrons' masses of 12 semiconductors were 8% off HSE06's."}, "notes": ["A carrier's mass is the harmonic mean over directions.", "The distance to the next band is the least at one k-point, among the states within 0.1 eV of the edge.", "The remaining notes are on the crystal's structure and ground state.", "The gap of a halide in r²SCAN is typically 25 to 35% too narrow, by our tests."], "structure": {"cell": {"a": 5.392, "c": 12.181}, "sites": [["Rb", "2b", 0, 0, 0], ["Li", "2c", "1/3", "2/3", 0.25], ["Hf", "2d", "2/3", "1/3", 0.25], ["F", "12i", 0.0053, 0.3859, 0.6574]], "relaxed_in": "r²SCAN", "starting_structure": "a calculated one from the Alexandria database"}, "values": {"electron_mass_mₑ": 0.63, "electron_masses_by_direction_mₑ": {"in the ab plane": 0.63, "along c": 0.64}, "electron_density_of_states_mass_mₑ": 0.62, "effective_density_of_conduction_states_at_300_K_per_cm3": 1.2e+19, "conduction_bottom_at": "Γ", "distance_to_the_next_conduction_band_eV": 0.4, "hole_mass_mₑ": 21, "hole_masses_by_direction_mₑ": {"in the ab plane": 25, "along c": 17}, "hole_density_of_states_mass_mₑ": 26, "effective_density_of_valence_states_at_300_K_per_cm3": 3.4e+21, "valence_top_at": "M", "distance_to_the_next_valence_band_eV": 0.0}, "ground_state": {"method": "r²SCAN", "program": "dft", "energy_above_hull_meV_per_atom": 29, "magnetic_order": "none"}, "notes_on_the_results": {"notes": ["The valence band comes within 0.02 eV of its top at Γ too."]}, "run_times": {"this_property": ["r²SCAN single point with band energies, 5 runs (18 atoms, 48 k-points): from 5 s (bands at 38 k-points) to 23 s (bands at 320 k-points) on 16 vCPUs, summing to 67 s.", "BoltzTraP2, band interpolation and Boltzmann transport (18 atoms, 18 bands, 155 irreducible k-points): 8 s on 4 vCPUs (Intel Xeon).", "Together these used 18 vCPU-minutes."]}}